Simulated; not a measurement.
{"formula": "MoFe14Al", "space_group": "Cmmm", "property": "electric field gradients and quadrupole couplings", "method": {"name": "r²SCAN", "program": "dft", "known_error": "In our tests on 74 crystals, none a known magnet or with a U, 83 quadrupole couplings lay typically 10% from the measured ones, but small ones can be far off, and in four salts with nearly degenerate d orbitals Fe's Mössbauer splittings were mostly 1.6 to 3 times too large."}, "notes": ["The gradients are for atoms at rest. Vzz is the tensor's principal value of largest size. A coupling is the size of eQVzz/h, for the isotope's tabulated quadrupole moment Q (Stone, IAEA, INDC(NDS)-0833, 2021). A site's number counts its element's sites in the structure's order.", "The gradients are those of the magnetic state, whose order, uneven filling of the orbitals or slight distortion can give a site a gradient or an asymmetry that the structure's symmetry forbids. Where it makes a site's atoms differ, the largest is given. An NQR line leaves out the hyperfine field of that order, which would split it.", "The remaining notes are on the crystal's structure and ground state.", "r²SCAN puts the magnetic metals Cr, Fe and Co too low in energy beside many of their compounds, so one that has been made can seem unstable, most of all where that element is among its competing phases.", "r²SCAN can give a metal moments that are too large, or that the real one lacks, and can choose the wrong order."], "caution": "Some of these results are doubtful; see the notes after them.", "structure": {"cell": {"a": 5.851, "b": 8.116, "c": 8.123}, "sites": [["Mo", "2a", 0, 0, 0], ["Fe", "2c", 0.5, 0, 0.5], ["Fe", "2d", 0, 0, 0.5], ["Fe", "4e", 0.25, 0.25, 0], ["Fe", "4f", 0.25, 0.25, 0.5], ["Fe", "8n", 0, 0.2535, 0.2496], ["Fe", "8o", 0.2474, 0, 0.2573], ["Al", "2b", 0.5, 0, 0]], "relaxed_in": "r²SCAN", "starting_structure": "a calculated one from the Alexandria database"}, "values": {"sites": {"Mo": {"Vzz_1e21_V_per_m2": -3.06, "asymmetry": 0.82, "isotope": "95Mo", "quadrupole_coupling_size_MHz": 1.63, "highest_NQR_line_MHz": 0.444}, "Fe1": {"Vzz_1e21_V_per_m2": 0.43, "asymmetry": 0.46}, "Fe2": {"Vzz_1e21_V_per_m2": 0.7, "asymmetry": 0.34}, "Fe3": {"Vzz_1e21_V_per_m2": 4.32, "asymmetry": 0.91}, "Fe4": {"Vzz_1e21_V_per_m2": 0.46, "asymmetry": 0.37}, "Fe5": {"Vzz_1e21_V_per_m2": 1.57, "asymmetry": 0.39}, "Fe6": {"Vzz_1e21_V_per_m2": 2.16, "asymmetry": 0.67}, "Al": {"Vzz_1e21_V_per_m2": 0.63, "asymmetry": 0.67, "Vzz_axis": "along c", "isotope": "27Al", "quadrupole_coupling_size_MHz": 2.23, "highest_NQR_line_MHz": 0.622}}}, "ground_state": {"method": "r²SCAN", "program": "dft", "energy_above_hull_meV_per_atom": 51, "magnetic_order": "ferrimagnetic"}, "notes_on_the_results": {"notes": ["By Löwdin's projections, Al's p orbital along the axis of Vzz holds 0.98 electrons, and the two across it 0.98 each on average. These counts move charge from anions to cations, so they compare only between sites with like neighbours, and to about 0.03 electron. In our tests an imbalance of under 0.2 electron followed the gradient poorly.", "At Mo, Fe1, Fe2, Fe3, Fe4, Fe5 and Fe6, a coarser mesh of k-points may change the gradient by up to a quarter, or by 0.04 × 10²¹ V/m² where it is small.", "Where the asymmetry is near 1, Vzz's sign and axis say little."]}, "run_times": {"this_property": ["r²SCAN single point with electric field gradients, 2 runs (16 atoms, spin-polarised): 36 s (500 k-points) and 2.2 min (968 k-points) on 16 vCPUs.", "r²SCAN single point (16 atoms, 1,024 k-points, spin-polarised): 98 s on 16 vCPUs (AMD EPYC).", "Together these used 71 vCPU-minutes."]}}